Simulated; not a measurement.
{"material": "amorphous Y₀.₆Ge₀.₄O₁.₇ on 4H-SiC", "family": "amorphous insulators on GaN and silicon carbide", "design": {"channel": "4H-SiC", "host": "Y", "guest": "Ge", "share": 0.4, "nitrogen": 0}, "what": "one cell of amorphous Y₀.₆Ge₀.₄O₁.₇", "formula": "Y24Ge16O68", "method": "Quenched from the melt with the learned potential PET-MAD, which also gave the vibrations, and relaxed with its cell in r²SCAN (our DFT code). The gap with vibrations is from one snapshot, so its difference from the gap at rest is noisy. A gap is at Γ. It passes over one filled level for every 20 anions, and up to as many empty ones that are spread over fewer than ten atoms. The optical permittivity is from r²SCAN in VASP.", "check_against_measurements": {"summary": "Barriers for holes were compared with 18 photoemission values from three groups, mostly of simple oxides on GaN. A change of insulator within one group's values was 0.63 eV off, against 1.03 eV for predicting no change, but among the metal oxides alone it was hardly better than predicting no change. Barriers for electrons failed the same check (1.6 eV off, no better than no change), and oxynitrides, the interface's own dipole and the other properties are unchecked.", "properties": {"barrier for holes": {"bar": "missed, with an error in a change of 0.63 eV, where 0.5 was allowed and predicting no change gives 1.03", "least_change_taken_as_resolved": "0.65 eV"}}, "failed": {"barrier for electrons": "an error in a change of 1.63 eV, against a bar of 0.50 and 1.60 for predicting no change"}}, "known_limit": "Against 12 measured cases on GaN and SiC, ten of this method's conduction edges were within about 0.8 eV, as often high as low. MgO's was about 3 eV too low, and that of an oxide of Al and Ti 1.5 eV too high. So a change in the barrier for electrons between insulators was no better than predicting none.", "caveats": ["By our own rule, a cell is partly crystallised if its cations' strongest Bragg peak is over half a perfect crystal's. Glassy ones have 0.15 to 0.4 of it, and some lie between.", "The hybrid's gaps of these glasses can miss those of real films by about 2 eV either way. Silica's is 9.9 eV against a measured 8.9 (Afanas'ev and Stesmans, 2000), and MgO's barriers on GaN are 2.3 eV for holes and 0.1 for electrons, against a measured 1.2 and 2.8 (Supardan and colleagues, 2019)."], "quench_ps": 14.1, "partly_crystallised": false, "density_g_cm3": 4.618, "optical_permittivity_zz": 3.273, "gap_ev": {"r2scan": 3.365, "hse06": 4.415, "dielectric_dependent_pbe0": 5.676, "dielectric_dependent_pbe0_with_vibrations": 5.393}, "cations": {"Ge": {"anions_around": 4.25, "median_bond_angstrom": 1.77}, "Y": {"anions_around": 6.458, "median_bond_angstrom": 2.299}}, "largest_force_left_ev_angstrom": 0.047, "structure_from_learned_potential": {"lattice_angstrom": [[11.646, 0.0, 0.0], [0.0, 11.646, 0.0], [0.0, 0.0, 11.646]], "sites_fractional": [["Y", 0.7175, 0.2071, 0.4376], ["Ge", 0.8289, 0.9692, 0.2945], ["Y", 0.0988, 0.0204, 0.1109], ["O", 0.082, 0.8354, 0.1493], ["Ge", 0.8831, 0.1989, 0.6905], ["O", 0.9687, 0.9739, 0.3445], ["Ge", 0.8069, 0.6643, 0.4969], ["Y", 0.0013, 0.4643, 0.7849], ["O", 0.1892, 0.8657, 0.4372], ["O", 0.2728, 0.1235, 0.0412], ["O", 0.5397, 0.4894, 0.3958], ["Y", 0.7988, 0.9259, 0.5864], ["O", 0.6045, 0.7186, 0.8385], ["O", 0.1622, 0.929, 0.9458], ["O", 0.1761, 0.2811, 0.4523], ["O", 0.0416, 0.3828, 0.2752], ["Y", 0.7975, 0.7269, 0.8346], ["O", 0.2378, 0.5972, 0.0484], ["Ge", 0.2054, 0.2268, 0.9463], ["Y", 0.8757, 0.4535, 0.3208], ["Ge", 0.597, 0.6141, 0.3192], ["Ge", 0.639, 0.1624, 0.1798], ["O", 0.9968, 0.1676, 0.1644], ["O", 0.2154, 0.3728, 0.9779], ["Y", 0.196, 0.225, 0.6362], ["O", 0.3611, 0.5399, 0.8418], ["O", 0.9285, 0.7554, 0.5037], ["Ge", 0.4881, 0.4816, 0.5434], ["Y", 0.0286, 0.2122, 0.3375], ["O", 0.3684, 0.9639, 0.3262], ["O", 0.1533, 0.398, 0.6983], ["O", 0.5978, 0.5508, 0.185], ["O", 0.0942, 0.6325, 0.7879], ["O", 0.6383, 0.9473, 0.7067], ["O", 0.876, 0.2868, 0.4131], ["Y", 0.4888, 0.3849, 0.2158], ["O", 0.6782, 0.3307, 0.5821], ["Y", 0.3253, 0.7052, 0.4273], ["O", 0.3956, 0.2511, 0.3384], ["Y", 0.6745, 0.0517, 0.8929], ["Y", 0.5795, 0.5778, 0.9947], ["O", 0.8127, 0.1149, 0.5872], ["O", 0.7156, 0.15, 0.0476], ["O", 0.2201, 0.7114, 0.5929], ["O", 0.7391, 0.6453, 0.3602], ["Y", 0.382, 0.1167, 0.2054], ["Y", 0.2919, 0.8997, 0.6183], ["O", 0.9208, 0.3942, 0.9339], ["O", 0.9027, 0.8693, 0.733], ["O", 0.4773, 0.7289, 0.0257], ["O", 0.3344, 0.4493, 0.4936], ["Y", 0.1131, 0.734, 0.9939], ["O", 0.5733, 0.0748, 0.5092], ["O", 0.7729, 0.1064, 0.2702], ["O", 0.1409, 0.9166, 0.7198], ["O", 0.7699, 0.5932, 0.9786], ["O", 0.5595, 0.0408, 0.2309], ["O", 0.028, 0.1542, 0.6855], ["O", 0.9325, 0.7798, 0.9584], ["O", 0.6695, 0.4063, 0.791], ["O", 0.8307, 0.5162, 0.5198], ["Ge", 0.8562, 0.8822, 0.0385], ["O", 0.6195, 0.5432, 0.6141], ["O", 0.5832, 0.1696, 0.7488], ["Ge", 0.315, 0.4931, 0.9755], ["Y", 0.0432, 0.7754, 0.3232], ["Y", 0.2614, 0.5506, 0.6875], ["O", 0.4526, 0.8456, 0.5339], ["O", 0.8788, 0.3501, 0.6829], ["O", 0.4447, 0.4519, 0.0396], ["O", 0.2471, 0.0674, 0.5258], ["O", 0.8404, 0.1376, 0.8245], ["O", 0.01, 0.5753, 0.0522], ["Ge", 0.8797, 0.5034, 0.0343], ["Y", 0.5435, 0.7329, 0.656], ["Y", 0.8947, 0.2274, 0.03], ["Y", 0.5438, 0.921, 0.3799], ["O", 0.3999, 0.037, 0.6992], ["O", 0.502, 0.9628, 0.9356], ["O", 0.7377, 0.9156, 0.404], ["O", 0.2651, 0.179, 0.8161], ["O", 0.4582, 0.3639, 0.646], ["O", 0.7213, 0.7471, 0.5925], ["O", 0.9725, 0.6082, 0.2965], ["O", 0.2959, 0.4316, 0.258], ["O", 0.3956, 0.818, 0.7917], ["Ge", 0.2901, 0.3505, 0.3851], ["Ge", 0.5881, 0.3149, 0.7057], ["Ge", 0.5394, 0.0498, 0.6518], ["Y", 0.1303, 0.5271, 0.2071], ["O", 0.8287, 0.4082, 0.1381], ["O", 0.5065, 0.224, 0.116], ["O", 0.1989, 0.6657, 0.3121], ["O", 0.7332, 0.8834, 0.9501], ["O", 0.8191, 0.8638, 0.1832], ["O", 0.8417, 0.5692, 0.7349], ["Ge", 0.7563, 0.4625, 0.655], ["Ge", 0.4973, 0.8122, 0.9065], ["O", 0.9284, 0.0099, 0.0087], ["O", 0.0654, 0.1748, 0.9395], ["Ge", 0.2372, 0.0015, 0.3918], ["Y", 0.0172, 0.0091, 0.8287], ["Y", 0.0523, 0.7626, 0.6603], ["Y", 0.3217, 0.0035, 0.877], ["O", 0.5066, 0.7292, 0.3409], ["O", 0.4203, 0.6127, 0.584], ["O", 0.6458, 0.2828, 0.2772], ["O", 0.1865, 0.0862, 0.2787]]}, "structure_after_r2scan": {"lattice_angstrom": [[11.775, -0.014, 0.106], [-0.014, 11.415, -0.113], [0.106, -0.113, 11.729]], "sites_fractional": [["Y", 0.7187, 0.2023, 0.4341], ["Ge", 0.8294, 0.9718, 0.2919], ["Y", 0.1011, 0.0198, 0.1107], ["O", 0.0849, 0.8324, 0.1488], ["Ge", 0.8825, 0.1977, 0.6915], ["O", 0.9677, 0.9775, 0.3394], ["Ge", 0.8053, 0.6661, 0.4931], ["Y", 0.999, 0.4641, 0.7885], ["O", 0.1912, 0.8644, 0.4373], ["O", 0.273, 0.1216, 0.0408], ["O", 0.5404, 0.4899, 0.3965], ["Y", 0.8008, 0.9263, 0.5876], ["O", 0.605, 0.7202, 0.8398], ["O", 0.1587, 0.9265, 0.9427], ["O", 0.1771, 0.2841, 0.4565], ["O", 0.046, 0.3843, 0.2832], ["Y", 0.7964, 0.7284, 0.8375], ["O", 0.2377, 0.6018, 0.0486], ["Ge", 0.2047, 0.2258, 0.9495], ["Y", 0.8797, 0.4525, 0.3207], ["Ge", 0.6007, 0.6128, 0.3192], ["Ge", 0.6406, 0.1623, 0.1799], ["O", 0.0071, 0.1733, 0.1673], ["O", 0.2166, 0.3726, 0.9899], ["Y", 0.1949, 0.2239, 0.6392], ["O", 0.3601, 0.5321, 0.8442], ["O", 0.926, 0.7592, 0.5002], ["Ge", 0.4894, 0.4849, 0.5439], ["Y", 0.0324, 0.2101, 0.3419], ["O", 0.373, 0.9631, 0.327], ["O", 0.1521, 0.3996, 0.7023], ["O", 0.6012, 0.5483, 0.1848], ["O", 0.0941, 0.6353, 0.7888], ["O", 0.6347, 0.9465, 0.7046], ["O", 0.876, 0.2835, 0.4103], ["Y", 0.4871, 0.3844, 0.2172], ["O", 0.6819, 0.3296, 0.5806], ["Y", 0.3247, 0.6873, 0.4281], ["O", 0.3929, 0.2497, 0.3366], ["Y", 0.6693, 0.0574, 0.8925], ["Y", 0.5814, 0.5757, 0.9972], ["O", 0.8139, 0.1167, 0.585], ["O", 0.7149, 0.1537, 0.0459], ["O", 0.2167, 0.7074, 0.5897], ["O", 0.7415, 0.6448, 0.357], ["Y", 0.3855, 0.1105, 0.2023], ["Y", 0.2883, 0.8978, 0.6137], ["O", 0.9127, 0.386, 0.9306], ["O", 0.9012, 0.8676, 0.7326], ["O", 0.4786, 0.7282, 0.0291], ["O", 0.3358, 0.4601, 0.488], ["Y", 0.1106, 0.7326, 0.989], ["O", 0.5694, 0.0791, 0.5122], ["O", 0.7788, 0.1102, 0.2577], ["O", 0.1375, 0.9151, 0.7174], ["O", 0.7701, 0.5914, 0.9798], ["O", 0.5636, 0.0393, 0.2338], ["O", 0.0267, 0.1538, 0.6866], ["O", 0.9303, 0.7818, 0.9584], ["O", 0.6657, 0.4125, 0.7863], ["O", 0.8319, 0.517, 0.5172], ["Ge", 0.8524, 0.8861, 0.0389], ["O", 0.6213, 0.546, 0.6101], ["O", 0.5788, 0.1725, 0.7495], ["Ge", 0.3169, 0.4933, 0.9796], ["Y", 0.0475, 0.7779, 0.3227], ["Y", 0.2607, 0.5535, 0.6952], ["O", 0.4521, 0.8456, 0.5359], ["O", 0.8782, 0.3515, 0.6826], ["O", 0.4439, 0.4535, 0.0435], ["O", 0.2492, 0.0686, 0.5253], ["O", 0.8383, 0.1327, 0.8221], ["O", 0.0108, 0.5684, 0.042], ["Ge", 0.8785, 0.5003, 0.0322], ["Y", 0.5449, 0.7381, 0.6583], ["Y", 0.8964, 0.2239, 0.0396], ["Y", 0.5435, 0.9206, 0.3832], ["O", 0.3977, 0.0344, 0.7], ["O", 0.4988, 0.9649, 0.936], ["O", 0.738, 0.9302, 0.4054], ["O", 0.2616, 0.1788, 0.817], ["O", 0.46, 0.3617, 0.6371], ["O", 0.7174, 0.7511, 0.5848], ["O", 0.9732, 0.6115, 0.2873], ["O", 0.2949, 0.4319, 0.2582], ["O", 0.3931, 0.8129, 0.7977], ["Ge", 0.289, 0.3525, 0.3853], ["Ge", 0.5872, 0.3174, 0.7006], ["Ge", 0.5363, 0.0498, 0.6527], ["Y", 0.1304, 0.5259, 0.2027], ["O", 0.8356, 0.4062, 0.1406], ["O", 0.5083, 0.2216, 0.1173], ["O", 0.1974, 0.6613, 0.3145], ["O", 0.7332, 0.89, 0.9508], ["O", 0.8155, 0.8633, 0.1818], ["O", 0.8435, 0.5729, 0.7311], ["Ge", 0.7575, 0.4638, 0.6521], ["Ge", 0.4947, 0.8102, 0.9095], ["O", 0.9299, 0.0134, 0.0147], ["O", 0.0658, 0.174, 0.9427], ["Ge", 0.242, 0.0007, 0.3911], ["Y", 0.015, 0.0089, 0.8303], ["Y", 0.0488, 0.7591, 0.6572], ["Y", 0.3193, 0.9995, 0.875], ["O", 0.5073, 0.7265, 0.3432], ["O", 0.4206, 0.6142, 0.5958], ["O", 0.6443, 0.284, 0.2795], ["O", 0.19, 0.0814, 0.2785]]}, "run_times": ["r²SCAN and HSE06 on the channel's crystal in our DFT code (8 atoms): 8 s on 16 vCPUs (Intel Xeon).", "melt, quench and vibrations of the glass with PET-MAD, 6 runs (108 atoms): 858 to 2,234 s each on 4 vCPUs (AMD EPYC, Intel Xeon).", "r²SCAN relaxation of the glass in our DFT code, 6 runs (108 atoms): 226 to 385 s each on 16 vCPUs (AMD EPYC, Intel Xeon).", "levels of the glass in our DFT code, once with HSE06 and twice with dielectric-dependent PBE0, 6 runs (108 atoms): 315 to 548 s each on 16 vCPUs (AMD EPYC).", "melt and quench of the insulator on the channel with PET-MAD, 10 runs (280 atoms): 700 to 2,148 s each on 16 vCPUs (AMD EPYC, Intel Xeon).", "r²SCAN relaxation of the stack in our DFT code, 10 runs (376 atoms): 176 to 709 s each on 16 vCPUs (AMD EPYC, Intel Xeon)."]}